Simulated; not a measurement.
{"formula": "MoSi2", "space_group": "I4/mmm", "property": "the elastic constants, and the bulk, shear and Young's moduli", "method": {"name": "small strains, starting from the crystal as relaxed in rVV10", "program": "VASP 6.6.1", "run_in": "rVV10", "as_run": ["VASP strained the relaxed crystal, in rVV10."], "in_general": "The cell is strained slightly along each independent direction, its atoms are relaxed, and the elastic constants are read from the stresses, in the ground state's own method and magnetic order. The moduli are Hill's means for a dense polycrystal at 0 K. They say how a perfect crystal gives at first, and nothing of when it yields or breaks. Our DFT code, VASP or ABINIT gives the forces and stresses, and our own scripts fit the constants to them. Outside our DFT code they also relax the atoms, and they correct VASP's stress for its cutoff."}, "notes": ["VASP strained the relaxed crystal, in rVV10."], "values": {"bulk_modulus_in_GPa": 196, "shear_modulus_in_GPa": 176, "Young's_modulus_in_GPa": 407}, "structure": {"cell": {"a": 3.233, "c": 7.913}, "sites": [["Mo", "2a", 0, 0, 0], ["Si", "4e", 0, 0, 0.335]], "relaxed_in": "rVV10", "starting_structure": "a measured one from the Crystallography Open Database"}, "notes_on_the_results": {"notes": ["Elastic constants in GPa (atoms relaxed under strains of about 2%, x along a and y in the plane of a and b): C₁₁ = 379, C₁₂ = 103, C₁₃ = 81.2, C₃₃ = 480, C₄₄ = 189, C₆₆ = 187.", "A polycrystal, by Hill's mean: bulk modulus 196 GPa, shear modulus 176 GPa, Young's modulus 407 GPa, Poisson's ratio 0.15."]}, "run_times": {"this_calculation": ["The learned potential PET-OMat, finite-difference Hessian to precondition DFT's relaxation, 4 runs (3 atoms): 13 to 14 s each on 4 vCPUs (Intel Xeon), summing to 53 s.", "VASP, rVV10 relaxation in a fixed cell for the elastic constants, 4 runs (3 atoms, 23×23×23 k-mesh, 2 steps): 3.0 to 11 min each on 16 vCPUs, summing to 29 min.", "Together these used 7.9 vCPU-hours."]}}